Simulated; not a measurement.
{"fragment": "CH3CCH3", "formula": "C3H6", "face": "CoSi(100)", "about": "Part of a network of reactions for the thermal atomic layer deposition of CoSi on itself. The slab was cut from the crystal at rev-vdW-DF2's lattice (a = 4.419 Å), and is 7.5 Å thick, with its lowest 50% of atoms held and Co and Si outermost. In rev-vdW-DF2 it had the lowest surface energy, by only 1 to 3%, of 29 endings of 6 low-index faces that aren't polar, each in its smallest cell, at chemical potentials midway between those of the film's equilibria with its two neighbouring solids. In rev-vdW-DF2's tests of this slab with Cl, CO and an adatom, a finer k-mesh than the energies' moved an energy of adsorption by up to 0.008 eV (0.5%), a wider cell (where the site was the same) by 0.005 eV (0.3%), and more held layers by 0.01 eV (0.7%), where the percentages are of those energies' mean size. The clean slab has no moment in rev-vdW-DF2, but r²SCAN+rVV10 has a magnetic state that is 20 meV an atom lower, which isn't used.", "method": "Plane-wave PAW DFT. rev-vdW-DF2 made the structures and vibrations, from starts that learned potentials proposed, and r²SCAN+rVV10, optB88-vdW and RPBE are single points on those structures. optB88-vdW is close kin to rev-vdW-DF2, so their agreement shows little, and RPBE has no dispersion, so it binds large fragments too weakly. A star marks what is adsorbed. Each fragment is alone in its cell on a clean face, where a film that grows is crowded and rough. Energies are electronic, with no zero-point energy unless they say so. The slab is Co48Si48, with its lowest 48 atoms held, in a cell of 1.17 nm² by 25 Å, with a dipole correction. Its k-mesh is 2×2 shifted for structures and 3×3 for energies, which are extrapolated from a Gaussian smearing of 0.2 eV. Each energy had a search for lower electronic states. rev-vdW-DF2's also tested for a magnet, and the other methods have spin only where it found one. Free molecules and solids were relaxed in rev-vdW-DF2 too, in cells and meshes of their own, and each method has one cutoff for them and the slab. Atoms count as bonded within 1.22 times the sum of their covalent radii plus 0.1 Å, and hollows of different stacking aren't told apart. Wavenumbers are with the slab held still, so by the reduced mass the stretch of a bond to one of its atoms is too low, by up to about half where that atom is much the lighter.", "search": "The learned potential PET-MAD relaxed 112 starts, which were made by docking it at random sites. It then tried 64 changes to the lowest. Another learned potential relaxed 144 more starts. DFT relaxed 5 of the proposed structures.", "known_errors": ["Against 9 binding energies of H, O and small molecules on Ru, Rh and Ir, derived from measurements, the mean absolute error was 0.33 eV (29% of the mean size) in rev-vdW-DF2, 0.49 (43%) in r²SCAN+rVV10, 0.33 (29%) in optB88-vdW and 0.29 (25%) in RPBE. In rev-vdW-DF2, all of them were too strong. RPBE's error is mostly that of NH₃ and two alkanes, which it binds too weakly or not at all. In rev-vdW-DF2, 7 differences between them of over 0.2 eV (0.61 on average) were 25% off, and 100% had the right sign. So rev-vdW-DF2 missed our pass mark (0.2 eV and 25%, with differences under 50% off and 85% right in sign). Trends between faces are barely tested. No measured case had a halogen, a precursor or a large ligand, or was on Mo or a compound.", "A random 75 early fragments were searched again, about three times as hard and from another seed. In rev-vdW-DF2 that found a state over 0.1 eV lower (3% of a mean formation energy) in 6 of them, by at most 0.8 eV. The larger ones among them had had about 50 to 65 starts on PET-MAD, where later ones have 112."], "formation_energy_eV": {"reaction": "3 CH4(g) → CH3CCH3* + 3 H2(g)", "rev-vdW-DF2": 1.82, "r²SCAN+rVV10": 1.93, "optB88-vdW": 1.86, "RPBE": 2.97, "range": "1.15 eV, 54% of their mean size (0.11 eV without RPBE)", "signs": "agree"}, "in_rev-vdW-DF2": {"bonded": "C to 1 Co; H to 1 Co; C to 1 Co and 1 Si", "bonds_to_the_slab_Å": {"C1–Co(s)": [2.23], "H3–Co(s)": [1.73], "C5–Si(s)": [1.89], "C5–Co(s)": [2.05]}, "own_bonds_Å": {"C1–H2": 1.1, "C1–H3": 1.19, "C1–H4": 1.1, "C1–C5": 1.49, "C5–C6": 1.51, "C6–H7": 1.1, "C6–H8": 1.1, "C6–H9": 1.1}, "bader_charge_e": -0.74, "bader_charges_e": {"C1": -0.05, "H2": 0.04, "H3": -0.02, "H4": 0.04, "C5": -0.79, "C6": 0.02, "H7": 0.01, "H8": 0.0, "H9": 0.0}, "work_function_eV": {"clean": 4.79, "with_it": 4.32}, "d_band_centre_of_the_bonded_atoms_when_clean_eV": -1.05, "largest_move_of_a_slab_atom_Å": 0.21, "wavenumbers_cm-1": "123 150 191 223 296 320 347 434 504 873 933 962 1012 1118 1152 1259 1338 1397 1408 1416 1534 2108 2886 2940 2946 2954 3012", "poses_and_their_eV_above_it_on_the_structures_mesh": [["C to 1 Co; H to 1 Co; C to 1 Co and 1 Si", 0.0], ["C to 1 Co and 1 Si; C to 1 Co; H to 1 Co", 0.0], ["C to 1 Co; H to 1 Co; C to 1 Co and 1 Si", 0.07], ["C to 1 Co and 1 Si", 0.13], ["C to 1 Co", 0.38]], "structure_Å": "C1 0.00 0.00 2.16; H2 1.10 0.01 2.16; H3 -0.25 0.99 1.56; H4 -0.41 0.26 3.15; C5 -0.63 -1.20 1.56; C6 -1.73 -1.81 2.40; H7 -1.29 -2.28 3.29; H8 -2.30 -2.59 1.87; H9 -2.45 -1.04 2.75; Co(s) -0.85 0.24 0.11; Si(s) 0.24 -2.04 0.12"}, "run_times": ["a search for a fragment's poses with the learned potential PET-MAD (105 atoms): 1,178 s on 16 vCPUs (Intel Xeon).", "relaxations with a learned potential, and not DFT (105 atoms): 20 s on one shared H100.", "rev-vdW-DF2 relaxation of a slab, 6 runs (96 to 105 atoms): 26 to 414 s each on 16 vCPUs (AMD EPYC, Intel Xeon).", "rev-vdW-DF2 single point on a slab, with a search for lower electronic states, 3 runs (96 to 105 atoms): 18 to 962 s each on 16 vCPUs (AMD EPYC, Intel Xeon).", "r²SCAN+rVV10 single point on a slab, with a search for lower electronic states, 2 runs (96 to 105 atoms): 159 to 173 s each on 16 vCPUs (AMD EPYC).", "optB88-vdW single point on a slab, with a search for lower electronic states, 2 runs (96 to 105 atoms): 42 to 135 s each on 16 vCPUs (AMD EPYC, Intel Xeon).", "RPBE single point on a slab, with a search for lower electronic states, 2 runs (96 to 105 atoms): 36 to 96 s each on 16 vCPUs (AMD EPYC, Intel Xeon).", "rev-vdW-DF2 force constants of an adsorbate by finite differences in the DFT code, 2 runs (105 atoms): 336 to 741 s each on 16 vCPUs (AMD EPYC)."]}